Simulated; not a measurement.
{"formula": "RbAcRhO3", "space_group": "C2/m", "property": "magnetic ground state among collinear orders", "method": {"name": "r²SCAN", "program": "dft", "known_error": "On oxides and halides that come out as metals without a U in our tests, it told rightly whether a magnet has a net moment or is an antiferromagnet in 25 of 44, and gave moments to 32 of 38 that have no magnetic order."}, "notes": ["The moments are spins alone, and a site's is that within a sphere whose radius is about 0.4 of its atom's shortest bond. That holds only a third to three quarters of a 4d or 5d ion's spin.", "A label such as O1 counts that element's sites, in the structure's order.", "The values with spin–orbit coupling rest on a further run, with no atom moved and the spins started along c. All the others leave it out.", "Without a U, r²SCAN can turn an insulating oxide or halide with moments into a metal.", "The magnetic orders were compared without spin–orbit coupling, which is strong on Rh, and can change which is lowest.", "r²SCAN can give a metal moments that are too large, or that the real one lacks, and can choose the wrong order."], "caution": "Some of these results are doubtful; see the notes after them.", "values": {"magnetic_order": "antiferromagnetic", "kind_of_order_is_decided_in_this_method": true, "net_moment_μB_per_formula_unit": 0.0, "site_moments_μB": {"Rh": [0.56, -0.56], "O1": [0.24, -0.24]}, "with_spin_orbit": {"sizes_of_spin_moments_μB": {"Rh": 0.56, "O": {"from": 0.01, "to": 0.23}}}, "without_it_on_the_same_k_points": {"sizes_of_spin_moments_μB": {"Rh": 0.57, "O": {"from": 0.01, "to": 0.23}}}, "list_of_orders": [{"order": "spins opposed in all of the Rh–Rh pairs at 3.48 Å, none at 4.59 Å and all at 6.97 Å", "energy_meV_per_magnetic_atom": -15.1}, {"order": "the ground state's order (spins opposed in all of the Rh–Rh pairs at 3.48 Å, all at 4.59 Å and none at 6.97 Å)", "energy_meV_per_magnetic_atom": -9.9}, {"order": "spins opposed in all of the Rh–Rh pairs at 3.48 Å, all at 4.59 Å and all at 6.97 Å", "energy_meV_per_magnetic_atom": -9.7}, {"order": "spins opposed in all of the Rh–Rh pairs at 3.48 Å, none at 4.59 Å and none at 6.97 Å", "energy_meV_per_magnetic_atom": -1.8}, {"order": "parallel spins", "energy_meV_per_magnetic_atom": 0}]}, "structure": {"cell": {"a": 13.939, "b": 3.932, "c": 8.057, "beta": 106.13}, "sites": [["Rb", "4i", 0.1376, 0, 0.0611], ["Rh", "4i", 0.4928, 0, 0.7117], ["Ac", "4i", 0.1514, 0, 0.5842], ["O", "4i", 0.0076, 0, 0.2939], ["O", "4i", 0.3359, 0, 0.6275], ["O", "4i", 0.3534, 0, 0.2201]], "relaxed_in": "r²SCAN", "starting_structure": "a calculated one from the Alexandria database"}, "ground_state": {"method": "r²SCAN", "program": "dft", "energy_above_hull_meV_per_atom": 28}, "notes_on_the_results": {"notes": ["By their coarse meshes of k-points, the list's energies can be several meV off.", "Spins are opposed in all of the Rh–Rh pairs at 3.47 Å and in none at 3.93 Å. The spins form alternating (1 0 −1) layers, 3.8 Å apart. The pairs that O bridges at over 140° are Rh–O–Rh at 3.93 Å (177°), all parallel.", "This is the lowest state found from 13 collinear starts. The list's distances and energies, per Rh, are from rougher runs with fewer k-points, on the structure relaxed from parallel spins. With the two compared states relaxed and with the full k-points, this state lies 11.3 meV per Rh below parallel spins. The order that is lowest in the list ends 0.4 meV per Rh above this one. The list leaves out further states, from −0.1 up."]}}